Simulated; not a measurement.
{"formula": "KLiInCl5", "space_group": "C2/c", "property": "Bader charges", "method": {"name": "r²SCAN+rVV10, with Bader's analysis of the density", "program": "our DFT code", "known_error": "In our tests on over 100 crystals, our DFT code's and VASP's mean charges of an element differed by 0.01 e in the median, and by about 0.3 e at most, in perchlorates, where our DFT code's match a calculation with all the electrons."}, "notes": ["Sites are numbered by element in the order of the structure's list, and are given only where an element's atoms differ by 0.05 e or more.", "A Bader charge is not an oxidation state: in a salt it's usually smaller, and in an alloy it also counts how the atoms share the space.", "Our own script averages the atoms' charges, and gives any maximum of the density on a bond between two like atoms of a non-metal or metalloid to those atoms.", "The remaining notes are on the crystal's structure and ground state.", "The gap of a halide in r²SCAN+rVV10 is typically 25 to 35% too narrow, by our tests."], "values": {"mean_charges_e": {"K": 0.88, "Li": 0.9, "In": 1.77, "Cl": -0.71}, "charges_of_unlike_sites_e": {"Cl1": -0.65, "Cl2": -0.72, "Cl3": -0.73}, "mean_basin_volumes_Å3": {"K": 21.9, "Li": 3.7, "In": 13.6, "Cl": 33.8}}, "structure": {"cell": {"a": 8.283, "b": 11.524, "c": 9.377, "beta": 110.86}, "sites": [["K", "4e", 0, 0.3549, 0.25], ["Li", "4e", 0, 0.6889, 0.25], ["In", "4a", 0, 0, 0], ["Cl", "4e", 0, 0.086, 0.25], ["Cl", "8f", 0.1136, 0.1955, 0.6062], ["Cl", "8f", 0.1942, 0.4319, 0.9457]], "relaxed_in": "r²SCAN+rVV10", "starting_structure": "a calculated one from the Alexandria database"}, "ground_state": {"method": "r²SCAN+rVV10", "program": "our DFT code", "energy_above_hull_meV_per_atom": 24, "magnetic_order": "none"}, "run_times": {"this_property": ["Our DFT code, r²SCAN+rVV10 single point with Bader charges (16 atoms, 100 k-points): 15 s on 16 vCPUs (Intel Xeon)."]}}